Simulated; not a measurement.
{"formula": "Dy11Ni4In9", "space_group": "Cmmm", "property": "orbital make-up of the electronic states", "method": {"name": "r²SCAN, with Löwdin's projections of the states", "program": "our DFT code", "known_error": "In our tests on 61 crystals, our DFT code and VASP agreed within 0.05 eV on a centre and 1 point on a share nine times in ten, but another choice of orbitals often changes a share by 10 to 60% of itself, and typically moves a centre by 0.1 eV, or by 0.3 for an early metal's d and 0.7 for a metal's p."}, "notes": ["Our DFT code projects the states on free atoms' orbitals, made orthogonal by Löwdin's method, and our own script averages over energy, so counts and shares are approximate.", "A shell's centre is the mean energy of the middle 80% of its filled states, over all its element's atoms, and its marks are the means around their 10% and 90% points. Its count includes its share of the bonds, so a formally empty shell has one too.", "Energies are from the Fermi level, and states are counted down to −12 eV, or −17 for Dy 5d, In 5s and In 5p. A shell may have gaps between its marks, so its centre is a mean and needn't be a level. Weight in a distant band can pull a mark far out, and the centre too.", "Densities of states are of both spins, and are converged to about 5%, except beside narrow peaks and in dips. Those at the Fermi level are averaged over about 0.1 eV, so beside a steep edge they take in its tail.", "The rest of the states lies in shells that aren't named, such as most elements' outer s, or in no orbital, as between the atoms. Most metals' empty p shells aren't projected on, so their neighbours' counts and shares take in part of that weight.", "The d shell of Dy is wide enough to take in part of the neighbours' states, so its weight in the filled states and at the Fermi level can be too high.", "These states are calculated without spin–orbit coupling, which would split In 5p.", "The remaining notes are on the crystal's structure and ground state.", "Dy is calculated as trivalent, with its 4f electrons held in the core, so their moment and levels are left out. Its PAW file is pslibrary's, regenerated with an added f projector that was set by agreement with VASP."], "values": {"filled_shells": {"Dy 5d": {"electrons_per_atom": 2.2, "centre_eV": -2.1, "lower_mark_eV": -5.3, "upper_mark_eV": -0.4}, "Ni 3d": {"electrons_per_atom": 8.9, "centre_eV": -1.96, "lower_mark_eV": -2.6, "upper_mark_eV": -1.2}, "In 5s": {"electrons_per_atom": 1.1, "centre_eV": -5.94, "lower_mark_eV": -7.6, "upper_mark_eV": -3.1}, "In 5p": {"electrons_per_atom": 2.3, "centre_eV": -2.27, "lower_mark_eV": -5.3, "upper_mark_eV": -0.6}}, "states_at_the_fermi_level_per_eV_per_atom": 0.5, "mean_states_per_eV_per_atom_in_ranges_from_the_fermi_level": {"−1.5 to 0 eV": 0.68, "−0.3 to 0 eV": 0.5, "0 to 0.3 eV": 0.55, "0 to 1.5 eV": 0.61}, "shares_at_the_fermi_level_percent": {"Dy 5d": 60, "In 5p": 21, "Ni 3d": 8, "In 5s": 2, "the rest": 9}, "states_at_the_fermi_level_per_eV_per_atom_of_its_element": {"Dy 5d": 0.65, "Ni 3d": 0.25, "In 5s": 0.033, "In 5p": 0.27}}, "structure": {"cell": {"a": 14.349, "b": 21.542, "c": 3.62}, "sites": [["Dy", "2a", 0, 0, 0], ["Dy", "4g", 0.3124, 0, 0], ["Dy", "4i", 0, 0.1609, 0], ["Dy", "4i", 0, 0.3745, 0], ["Dy", "8p", 0.2486, 0.1684, 0], ["Ni", "8q", 0.1518, 0.399, 0.5], ["In", "2c", 0.5, 0, 0.5], ["In", "8q", 0.1044, 0.2635, 0.5], ["In", "8q", 0.1487, 0.0708, 0.5]], "relaxed_in": "r²SCAN", "starting_structure": "a calculated one from the Materials Project"}, "ground_state": {"method": "r²SCAN", "program": "our DFT code", "energy_above_hull_meV_per_atom": 0, "magnetic_order_without_4f_moments": "none"}, "notes_on_the_results": {"notes": ["Within 1.5 eV of the Fermi level the density of states, per eV and atom and averaged over about 0.1 eV, is highest (1.07) at −1.40 eV. It stays above half of that from −2.83 to −0.63 eV, which reaches beyond those 1.5 eV. Within 1.5 eV of the Fermi level it is lowest (0.44) at −0.50 eV."]}, "run_times": {"this_property": ["Our DFT code, r²SCAN single point with density of states (24 atoms, 90 k-points, 648-point k-mesh for the density of states): 2.1 min on 16 vCPUs (AMD EPYC)."]}}